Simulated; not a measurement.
{"formula": "ZrO2", "space_group": "Pca2_1", "property": "a dopant's or impurity's charge states, levels and formation energy", "of": {"defect": "Mg on Zr's site"}, "series": ["Guests on Zr's site in ZrO2 (Pca2_1)", "Mg on Zr's site in different crystals"], "results": {"r²SCAN": {"method": {"name": "r²SCAN supercell at one k-point, searched from several starting structures in PBEsol, corrected for its size, and set against HSE06's band edges, with the energies of the states that are stable or nearly so from a larger supercell of 192 atoms", "program": "VASP 6.6.1 for the supercells and the alignment of the band edges, and our DFT code for the host's permittivities, gap in HSE06 and competing phases, with our own scripts for the search, the relaxations and the size correction", "known_error": "As it's run here, against 16 measured levels of s and p elements on a site (12 in Si or Ge), this method was 0.09 eV off on average, or 7% of the gap (34% at worst), where guessing mid-gap is 31% off. That passed our mark. It gave no value for 2 more. The tests of the method as it's run here weren't blind: the calculation, and our rules for which values count, were refined after results on those cases had been seen, though nothing was fitted to them. Formation energies were checked only for 8 interstitial 3d metals in Si, and were 0.43 eV (16%) from measured ones on average, and mostly too low.", "formation_energies": "They are VASP's, all raised by 0.03 eV, which is our DFT code's difference from it on single points at a charge of −2, each with its own elements. That is because VASP's PAW files here are lighter."}, "values": {"host_band_gap_in_HSE06_eV": 5.5, "stable_charges": [0, -2], "further_charges_may_be_stable": true, "transition_levels": [{"charges": "0/-2", "above_valence_band_eV": 1.29, "below_conduction_band_eV": 4.21}], "formation_energy_with_fermi_level_at_valence_band_top_eV": {"0": 3.03, "-1": 4.47, "-2": 5.6}, "formation_energy_with_fermi_level_in_mid_gap_eV": 0.1, "growth_for_these_energies": {"favours_the_defect": "most", "chemical_potentials_from_elements_at_0_K_eV": {"Mg": -4.85, "Zr": -8.99}, "in_equilibrium_with": ["O₂ gas at 1000 K and 1 bar", "solid MgO from the Materials Project"]}, "capture_of_a_carrier": {"charge_before": 0, "captures": "electron", "zero_phonon_line_eV": 4.06, "relaxation_energy_eV": 3.6, "mean_phonon_energy_meV": null, "huang_rhys_factor": null, "classical_barrier_to_nonradiative_capture_eV": 0.01, "emission_peak_if_radiative_eV": null, "emission_width_at_300_K_eV": null}}, "bader_charges": {"method": "Bader's partition of r²SCAN's density in our DFT code, on VASP's structures and spins, in units of e. They are usually much smaller than formal charges.", "by_the_cell's_charge": {"+1": {"guest": 1.77, "atom_that_it_replaces": 2.69, "nearest_neighbours": [{"element": "O", "count": 6, "mean_charge": -1.2, "in_the_perfect_crystal": -1.35}]}, "0": {"guest": 1.77, "atom_that_it_replaces": 2.69, "nearest_neighbours": [{"element": "O", "count": 7, "mean_charge": -1.21, "in_the_perfect_crystal": -1.35}]}, "−2": {"guest": 1.78, "atom_that_it_replaces": 2.69, "nearest_neighbours": [{"element": "O", "count": 7, "mean_charge": -1.37, "in_the_perfect_crystal": -1.35}]}}}, "second_code": {"method": "Our DFT code repeated the stable states in r²SCAN as single points on VASP's structures and spins, with its own PAW files and its own energies of the elements. It then searched each for a lower electronic state, with the spin free and the atoms held. The structures, the band edges, any change in a larger supercell and any hydrogen-like estimate are taken from the first calculation, so those aren't checked.", "levels_above_valence_band": {"(0/−2)": {"VASP_eV": 1.29, "dft_eV": 1.29, "difference_as_percent_of_the_gap": 0.1}}, "formation_energy_from_the_elements_in_mid_gap": {"VASP_eV": 4.22, "dft_eV": 4.25, "difference_as_percent": 0.8}, "search_by_charge": {"+1": "It found no state more than 0.05 eV lower.", "0": "It found no state more than 0.05 eV lower.", "−2": "It found no state more than 0.05 eV lower."}}, "g0w0": {"method": "Our DFT code ran G₀W₀ from r²SCAN, without spin–orbit coupling, on the host's own cell, with a k-mesh of 3×3×3, and on the defect's closed shells, with the supercell's 96 sites and one k-point. A closed shell's quasiparticle gives the level with the atoms held, and our own code corrects that for the cell's size, taking its charge as a point. VASP's energy of the relaxation that follows is added where an electron leaves, and subtracted where one arrives. A level that takes several electrons at once is the mean of its steps. These levels weren't converged in the cell's size or checked against measurements, and a d or f level can depend strongly on the functional from which G₀W₀ starts.", "host's_gap_eV": 5.74, "levels": {"(0/−2)": {"r²SCAN's_level_as_percent_of_HSE06's_gap": 23, "no_value_in_G₀W₀": "Some of the charge went to a band."}}}}, "HSE06": {"method": {"name": "HSE06 supercell at one k-point, with the atoms relaxed from where r²SCAN left them after a search in PBEsol, and corrected for its size, with r²SCAN's changes of energy in a larger supercell of 192 atoms", "program": "Our DFT code, after the semilocal runs in VASP 6.6.1, with our own scripts for the search, the relaxations and the size correction", "known_error": "As it's run here, against 18 measured levels of s and p elements on a site (13 in Si or Ge), this method was 0.08 eV off on average, or 9% of the gap (36% at worst), and mostly too high, where guessing mid-gap is 32% off. That passed our mark. The tests of the method as it's run here weren't blind: the calculation, and our rules for which values count, were refined after results on those cases had been seen, though nothing was fitted to them."}, "values": {"host_band_gap_eV": 5.53, "stable_charges": null, "transition_levels": [{"charges": "+1/0", "above_valence_band_eV": null, "below_conduction_band_eV": null}, {"charges": "0/-2", "above_valence_band_eV": 1.41, "below_conduction_band_eV": 4.12}]}}, "DD-RSH-CAM": {"method": {"name": "DD-RSH-CAM supercell at one k-point, with the atoms relaxed from where r²SCAN left them after a search in PBEsol, and corrected for its size, with r²SCAN's changes of energy in a larger supercell of 192 atoms", "program": "Our DFT code, after the semilocal runs in VASP 6.6.1, with our own scripts for the search, the relaxations and the size correction", "known_error": "As it's run here, against 16 measured levels of s and p elements on a site (13 in Si or Ge), this method was 0.10 eV off on average, or 10% of the gap (42% at worst), and mostly too high, where guessing mid-gap is 31% off. That passed our mark. It gave no value for 2 more. The tests of the method as it's run here weren't blind: the calculation, and our rules for which values count, were refined after results on those cases had been seen, though nothing was fitted to them."}, "values": {"host_band_gap_eV": 6.48, "stable_charges": null, "transition_levels": [{"charges": "+1/0", "above_valence_band_eV": null, "below_conduction_band_eV": null}, {"charges": "0/-2", "above_valence_band_eV": 2.1, "below_conduction_band_eV": 4.38}]}}}, "agreement": "This defect has no settled list of stable charges in HSE06 or DD-RSH-CAM, so the functionals aren't compared on those, or on whether it has donor or acceptor levels. The one level that can be compared is (0/−2): r²SCAN, HSE06 and DD-RSH-CAM put it 23%, 25% and 32% of the way up their gaps, and differ by 9% of the gap. Levels that aren't settled in HSE06 and DD-RSH-CAM are left out of this comparison, and may differ more. These results aren't independent: the hybrids start from r²SCAN's structures and spins, or from each other's, and try no other charge, and r²SCAN takes HSE06's band edges.", "formation_energy_from_the_elements_in_mid_gap": {"about": "The guest comes from its element at 0 K, and any atom that it replaces returns to its own, so no compound limits their chemical potentials. The Fermi level is in the middle of HSE06's gap, and each method has its own lowest charge there. The elements have r²SCAN's structures and magnetic orders in each method, but for weak moments and moves worth under 0.05 eV, and any change that r²SCAN found in a larger supercell is added in each. Unless it's noted otherwise, the r²SCAN and rev-vdW-DF2 values are VASP's, shifted by our DFT code's difference from it on single points in r²SCAN. The HSE06 value comes from the same code and supercells as its levels, with no dispersion forces. The rev-vdW-DF2 value comes from single points in VASP on r²SCAN's structures and spins, at each charge within 0.5 eV of the lowest in r²SCAN. HSE06's and rev-vdW-DF2's formation energies haven't been checked against measurements. HSE06's value rests on elemental Zr, and a hybrid is poorly suited to a metal with partly filled d bands.", "r²SCAN": {"program": "VASP, shifted towards our DFT code", "charge": -2, "energy_eV": 4.25}, "HSE06": {"program": "our DFT code", "charge": -2, "energy_eV": 4.37, "by_charge_with_fermi_level_at_valence_band_top_eV": {"0": 7.08, "−2": 9.9}}, "rev-vdW-DF2": {"program": "VASP, shifted towards our DFT code", "charge": -2, "energy_eV": 3.75}, "agreement": {"on_the_sign": "they agree", "spread_eV": 0.62, "spread_as_percent_of_the_mean_size": 15}}, "explaining_quantities": {"about": "These are for the first supercell, and the charges that came out stable, except those whose energy is only an estimate. Each functional relaxes from the last one's structure, and stops once it's predicted to gain under 8 meV more (16 in r²SCAN, after its first step), so distances may be a few hundredths of an Å off its own minimum, or still the last one's. One k-point can split bonds that should be equal, by as much as 6% for a soft centre in a narrow gap, and so a splitting of that size doesn't show a real distortion. A guest's move off its site may be false too. Orbitals are Kohn–Sham ones at the supercell's one k-point, which misses the band edges, and count from that functional's own valence-band top with no correction for the cell's charge, so they aren't transition levels. The nearest atoms needn't all be bonded.", "host_band_edges_on_r²SCAN's_structure_with_the_mean_potentials_aligned": {"r²SCAN": {"valence_band_top_eV": 0.0, "conduction_band_bottom_eV": 4.39}, "HSE06": {"valence_band_top_eV": -0.73, "conduction_band_bottom_eV": 4.77}}, "host_static_permittivity_in_r²SCAN_principal_values": [21.9, 27.6, 28.1], "r²SCAN": {"moments_and_shares": "within VASP's atomic spheres", "nearest_atoms_of_the_replaced_atom_Å": {"O": [2.04, 2.13, 2.14, 2.16, 2.16, 2.26, 2.26]}, "by_charge": {"+1": {"is_settled": false, "nearest_atoms_Å": {"O": [1.99, 2.05, 2.05, 2.06, 2.09, 2.34, 2.52]}, "guest_off_its_site_Å": 0.34, "largest_move_of_a_host_atom_Å": 1.36, "the_cell's_moment_μB": 1, "moment_on_the_guest_μB": 0.0, "highest_filled_orbital": {"eV": -0.08, "percent_on_the_guest": 0}, "lowest_empty_orbital": {"eV": 0.88, "percent_on_the_guest": 0}}, "0": {"nearest_atoms_Å": {"O": [1.97, 1.98, 2.05, 2.16, 2.25, 2.28, 2.39]}, "guest_off_its_site_Å": 0.31, "largest_move_of_a_host_atom_Å": 0.91, "the_cell's_moment_μB": 0, "highest_filled_orbital": {"eV": -0.04, "percent_on_the_guest": 0}, "lowest_empty_orbital": {"eV": 3.69, "percent_on_the_guest": 0}}, "-2": {"no_atom_moved_in_this_functional": true, "nearest_atoms_Å": {"O": [2.06, 2.13, 2.17, 2.19, 2.27, 2.28, 2.47]}, "guest_off_its_site_Å": 0.09, "largest_move_of_a_host_atom_Å": 0.13, "the_cell's_moment_μB": 0, "highest_filled_orbital": {"eV": 0.0, "percent_on_the_guest": 0}, "lowest_empty_orbital": {"eV": 4.45, "percent_on_the_guest": 0}}}}, "HSE06": {"moments_and_shares": "Hirshfeld's and Voronoi's, in our DFT code", "nearest_atoms_of_the_replaced_atom_Å": {"O": [2.04, 2.13, 2.13, 2.15, 2.16, 2.26, 2.29]}, "by_charge": {"+2": {"is_settled": false, "nearest_atoms_Å": {"O": [1.96, 2.01, 2.09, 2.17, 2.27, 2.31, 2.6]}, "guest_off_its_site_Å": 0.31, "largest_move_of_a_host_atom_Å": 1.33, "the_cell's_moment_μB": 2, "moment_on_the_guest_μB": 0.01, "highest_filled_orbital": {"eV": -0.07, "percent_on_the_guest": 0}, "lowest_empty_orbital": {"eV": 1.94, "percent_on_the_guest": 1}}, "+1": {"is_settled": false, "nearest_atoms_Å": {"O": [1.99, 2.05, 2.05, 2.06, 2.13, 2.29, 2.51]}, "guest_off_its_site_Å": 0.33, "largest_move_of_a_host_atom_Å": 1.37, "the_cell's_moment_μB": 1, "moment_on_the_guest_μB": 0.0, "highest_filled_orbital": {"eV": -0.02, "percent_on_the_guest": 0}, "lowest_empty_orbital": {"eV": 2.36, "percent_on_the_guest": 0}}, "0": {"is_settled": false, "nearest_atoms_Å": {"O": [1.99, 1.99, 2.05, 2.17, 2.25, 2.32, 2.44]}, "guest_off_its_site_Å": 0.31, "largest_move_of_a_host_atom_Å": 0.97, "the_cell's_moment_μB": 0, "highest_filled_orbital": {"eV": -0.05, "percent_on_the_guest": 0}, "lowest_empty_orbital": {"eV": 5.32, "percent_on_the_guest": 0}}, "-2": {"is_settled": false, "nearest_atoms_Å": {"O": [2.07, 2.13, 2.15, 2.19, 2.27, 2.27, 2.53]}, "guest_off_its_site_Å": 0.11, "largest_move_of_a_host_atom_Å": 0.15, "the_cell's_moment_μB": 0, "highest_filled_orbital": {"eV": -0.05, "percent_on_the_guest": 0}, "lowest_empty_orbital": {"eV": 5.58, "percent_on_the_guest": 0}}}}, "DD-RSH-CAM": {"moments_and_shares": "Hirshfeld's and Voronoi's, in our DFT code", "nearest_atoms_of_the_replaced_atom_Å": {"O": [2.04, 2.12, 2.12, 2.13, 2.17, 2.26, 2.32]}, "by_charge": {"+2": {"is_settled": false, "nearest_atoms_Å": {"O": [1.96, 2.02, 2.1, 2.11, 2.26, 2.37, 2.59]}, "guest_off_its_site_Å": 0.32, "largest_move_of_a_host_atom_Å": 1.34, "the_cell's_moment_μB": 2, "moment_on_the_guest_μB": 0.01, "highest_filled_orbital": {"eV": -0.06, "percent_on_the_guest": 0}, "lowest_empty_orbital": {"eV": 3.47, "percent_on_the_guest": 0}}, "+1": {"is_settled": false, "nearest_atoms_Å": {"O": [1.99, 2.04, 2.04, 2.07, 2.18, 2.28, 2.51]}, "guest_off_its_site_Å": 0.31, "largest_move_of_a_host_atom_Å": 1.38, "the_cell's_moment_μB": 1, "moment_on_the_guest_μB": 0.0, "highest_filled_orbital": {"eV": -0.01, "percent_on_the_guest": 0}, "lowest_empty_orbital": {"eV": 3.95, "percent_on_the_guest": 0}}, "0": {"is_settled": false, "nearest_atoms_Å": {"O": [1.97, 1.99, 2.04, 2.15, 2.21, 2.35, 2.51]}, "guest_off_its_site_Å": 0.31, "largest_move_of_a_host_atom_Å": 1.02, "the_cell's_moment_μB": 0, "highest_filled_orbital": {"eV": -0.04, "percent_on_the_guest": 0}, "lowest_empty_orbital": {"eV": 6.38, "percent_on_the_guest": 0}}, "-2": {"is_settled": false, "nearest_atoms_Å": {"O": [2.07, 2.12, 2.13, 2.21, 2.26, 2.28, 2.6]}, "guest_off_its_site_Å": 0.12, "largest_move_of_a_host_atom_Å": 0.18, "the_cell's_moment_μB": 0, "highest_filled_orbital": {"eV": -0.02, "percent_on_the_guest": 0}, "lowest_empty_orbital": {"eV": 6.55, "percent_on_the_guest": 0}}}}}, "structure": {"host": {"relaxed_in": "r²SCAN", "relaxed_by": "our DFT code", "cell": {"a": 5.286, "b": 5.072, "c": 5.097}, "sites": [["Zr", "4a", 0.0306, 0.2335, 0], ["O", "4a", 0.1342, 0.4323, 0.3583], ["O", "4a", 0.2294, 0.9637, 0.7512]], "starting_structure": "a calculated one from the Materials Project"}, "defect_in_r²SCAN": {"supercell_vectors_Å": [[10.572, 0.0, 0.0], [5.286, -10.144, 0.0], [5.286, 0.0, -10.195]], "the_16_nearest_atoms_from_the_guest_by_charge_Å": {"+1, not settled": [["O", -1.22, -0.77, 1.37], ["O", 1.33, 1.45, 0.55], ["O", -0.69, 1.79, -0.71], ["O", 1.32, -1.0, -1.22], ["O", -1.46, -0.87, -1.22], ["O", 1.48, -1.15, 1.4], ["O", 0.88, 1.35, 1.93], ["Zr", -0.09, -2.12, -2.41], ["O", -0.62, -3.12, -0.59], ["Zr", -2.44, -2.15, 0.11], ["O", -1.81, 1.95, 1.91], ["Zr", -0.09, -2.09, 2.6], ["O", 0.84, 1.21, -3.14], ["Zr", 2.82, -2.09, 0.1], ["O", -3.33, 1.27, -0.65], ["Zr", 2.59, 0.09, -2.59]], "0": [["O", -0.03, 1.69, -1.01], ["O", -1.44, -0.79, 1.11], ["O", 1.25, -1.17, 1.13], ["O", 1.09, -1.14, -1.47], ["O", 0.54, 1.23, 1.81], ["O", 1.47, 1.44, -1.0], ["O", -1.67, -0.81, -1.5], ["Zr", -0.35, -2.1, 2.35], ["O", -2.07, 1.93, 1.58], ["Zr", 2.26, 0.25, 2.36], ["Zr", 2.59, -2.1, -0.19], ["O", -0.87, -3.11, -0.88], ["Zr", -2.67, -2.09, -0.19], ["Zr", -0.34, -2.08, -2.7], ["Zr", 2.26, 0.18, -2.79], ["Zr", -2.96, 0.22, 2.32]], "-2": [["O", -0.93, 1.65, -0.82], ["O", -1.43, -1.04, 1.18], ["O", 0.55, 0.98, 1.85], ["O", 1.75, 1.0, -0.85], ["O", 1.07, -1.47, -1.37], ["O", 1.25, -1.45, 1.24], ["O", -1.68, -1.14, -1.41], ["O", -2.13, 1.66, 1.78], ["Zr", 2.26, -0.05, 2.46], ["Zr", -0.34, -2.38, 2.43], ["Zr", 2.25, -0.05, -2.59], ["Zr", 2.57, -2.38, -0.09], ["Zr", -0.33, -2.38, -2.59], ["Zr", -2.65, -2.4, -0.08], ["O", 0.52, 0.97, -3.4], ["Zr", -0.34, 2.64, 2.48]]}}}, "notes": {"on all the methods": ["Charges from +2 to −2 were calculated, in a supercell of 96 atoms whose images lie 10.6 Å apart. There, at one mean-value k-point, away from Γ, VASP relaxed 118 defect structures with PBEsol, and then, with r²SCAN, the best at each charge that the defect held. A relaxation stops, often at its first step in the second functional, once it is predicted to gain under 4 meV more in the first or 8 meV in the second (16 after its first step), and that gain is counted. One that runs out of steps may have up to 50 meV left. The size correction (after Kumagai and Oba) uses a static permittivity of 22 to 28 by axis. Of the structures in PBEsol, 44 began from random distortions, at charges of +2, +1, 0, −1 and −2, and 33 of these came to no usable end. Where PBEsol left other forms near the best there, the lowest few were relaxed in r²SCAN too. Last, at +1, 16 in PBEsol began with two of the host's O atoms joined, which led to a lower state at a charge of +1. That stage, with its finds carried to nearby charges, lowered the first supercell's own state by 0.63 eV at +1.", "This Mg has no valence electron left to give once the defect's charge is −2, so at 0 the further holes are on the host's atoms.", "Only the nearest neighbours are listed, so longer bonds may be left out.", "Every value leaves out spin–orbit coupling, which in r²SCAN hardly changes the host's gap.", "The host was relaxed with its symmetry kept. On a coarser k-mesh that both codes took, VASP's gap with the supercell's PAW files differs from our DFT code's in HSE06 by +0.004 eV (+0.1%), and in DD-RSH-CAM by +0.013 eV (+0.2%).", "DD-RSH-CAM's share of exact exchange comes from the electronic permittivity in r²SCAN, and wasn't made self-consistent. Fitted to the screening in the random-phase approximation on r²SCAN's bands, its inverse range is 1.49 Å⁻¹.", "The search can still miss a lower structure. In 91 settled defects of a random sample, twelve further random starting structures at each charge that they held lowered the least energy at some Fermi level by over 0.1 eV in 11, in r²SCAN's first supercell. The median of those falls was 0.4 eV (17% of the gap), and the largest 1.9 eV. Counting unstable charges too, 27 of 424 states fell by over 0.1 eV. This record's values include no such further random structures.", "To scale any error here, 0.1 eV is 1.8% of this crystal's gap in HSE06. The tests and other runs of ours that the methods' notes cite mostly used earlier builds of the programs."], "on r²SCAN": ["Aligned by the mean electrostatic potential, HSE06's valence-band top lies 0.73 eV below r²SCAN's, and its conduction-band bottom 0.38 eV above r²SCAN's, whose gap is 4.39 eV with the supercell's settings. Unless it is said below, a deep level stays put while those edges move, so its depth changes by that edge's shift.", "With r²SCAN, VASP also relaxed the states that are stable or nearly so in a larger supercell, of 192 atoms whose images lie 14.4 Å apart, and corrected them likewise. That changed their energies by +0.02 eV at +1, −0.02 eV at 0, +0.02 eV at −1 and +0.02 eV at −2. The results include those changes, while the structures and the relaxation that follows a capture are the first cell's. Any other charge takes the change of the nearest one that was repeated. Counting from the valence-band top, the first cell alone gave (+1/0) at 0.59 eV; (0/−2) at 1.27 eV. Not all of that is settled.", "The level (0/−2) takes more than one electron at once (negative U), and there the charge −1 lies 0.15 eV higher.", "At a charge of −2, it has 7 O at 2.06 to 2.47 Å, where Zr had 7 O at 2.04 to 2.27 Å. At a charge of 0, it has 7 O at 1.97 to 2.39 Å, where Zr had 7 O at 2.04 to 2.27 Å, and lies 0.3 Å off the site, and one O atom has moved 0.9 Å off its site, and two O have formed a bond of 1.52 Å. At a charge of +1, with one unpaired electron and 74% of the atoms' spin on two O, it has 6 O at 1.99 to 2.34 Å, where Zr had 7 O at 2.04 to 2.27 Å (of which 1 O is now 2.52 Å away), and lies 0.3 Å off the site, and one O atom has moved 1.4 Å off its site, and two O have formed a bond of 1.45 Å.", "At a charge of 0 the defect can capture an electron from the conduction-band bottom, which frees 4.06 eV. The atoms then move, by 4.8 amu^½ Å in mass-weighted distance, and give 3.60 eV to phonons, so the emission peaks at 0.46 eV. Of that relaxation, 0.27 eV is the correction for the cell's size, mostly for the ions' polarisation beyond it. The motion and its forces are only those within the cell. The two states' parabolas cross 0.01 eV up, which is the classical barrier to capture without light. Any error in HSE06's gap passes into these energies. This capture is at the level (0/−1), 1.44 eV above the valence-band top and 4.06 eV below the conduction-band bottom. That isn't among the levels above, since the state at a charge of −1 misses being stable by 0.15 eV where it comes nearest. In that state, with one unpaired electron and 64% of the atoms' spin on one O, it has 7 O at 2.06 to 2.51 Å, where Zr had 7 O at 2.04 to 2.27 Å. With the atoms held, the captured electron's level lies near its band as the supercell's own run has that, which needn't be at the edge from which these energies count. So it may be mixed with that band's states, which would weaken the forces, and the phonons' energy, the Huang–Rhys factor and any emission's width aren't settled. By these energies so much of what the capture frees goes to phonons that it would hardly give light, so its peak is only for information. The electron is taken from its band's edge, though by this method it first traps itself in this crystal, by perhaps 0.28 eV, which would lower the zero-phonon line by as much. In our tests of an earlier version of this method in GaN, emission peaks were 0.15 to 0.9 eV too low, or 4 to 26% of its gap.", "At a charge of +1, but for the move of the valence-band top to HSE06's, holes are bound hardly more deeply than in the perfect crystal, if at all, and may lie on the host. So that charge isn't counted. Whether a charge more positive than 0 is stable isn't known, since that turns on an energy that this method can't give.", "These numbers aren't settled, and are only for information. With the Fermi level at the valence-band top, the formation energy came out at 3.07 eV at a charge of +2 and 2.48 eV at +1. Counted from the valence-band top, the runs put the level (+1/0) at 0.55 eV.", "O₂ is taken as no richer than at 1000 K and 1 bar, and all else is at 0 K. With the Fermi level less than 2.70 eV below the conduction-band bottom its energy is below zero, so it would form until it had pushed the Fermi level back.", "HSE06 often makes so wide a gap too narrow, by a few tenths of an eV or, in the widest, by over 2 eV, so levels may lie further from one edge or both than is given, and one just inside the true gap may be missed. The edges' error also passes into the formation energies of charged states, and of those with a shallow or localised carrier.", "The chemical potentials rest on energies at 0 K in r²SCAN, by our DFT code, of the elements, the host and any competing phases, each relaxed within its symmetry and searched for lower magnetic states in small cells. Those phases were picked from lists of known and predicted crystals by earlier calculations and learned potentials' estimates, so one may have been missed. Unmeasured cells that seem to be only the host with a little of the guest weren't counted.", "Between the charges +1 and 0 this Mg's Bader charge changes by only 0.01 e, so the carriers that make that difference probably lie mostly on the host's atoms.", "Between the charges 0 and −2 this Mg's Bader charge changes by only 0.01 e, so the carriers that make that difference probably lie mostly on the host's atoms."], "on HSE06": ["Our DFT code then relaxed the perfect cell and five of the defect's structures in HSE06, on the same lattice. The perfect cell's atoms moved by up to 0.02 Å, which gained 0.05 eV, and the defect's structures were given the same moves beforehand. The valence-band top and the gap of 5.53 eV are HSE06's by our DFT code for the crystal's own cell, whose atoms were relaxed likewise, but on a k-mesh and with its symmetry kept. That widened the gap by 0.03 eV.", "The study in r²SCAN has these doubts. At a charge of +1, but for the move of the valence-band top to HSE06's, holes are bound hardly more deeply than in the perfect crystal, if at all, and may lie on the host. So that charge isn't counted. Whether a charge more positive than 0 is stable isn't known, since that turns on an energy that this method can't give. The hybrid started only from its structures, so a level beside a charge of +1 isn't settled here either.", "At a charge of +2 the last holes include some on the host's atoms, up to 4.5 Å from the guest. Their level of 0.16 eV is hardly deeper, if at all, than that of a hole in the perfect crystal, which we estimate at 0.40 eV. So that charge isn't counted. Whether a charge more positive than +1 is stable isn't known.", "At each structure's end our DFT code searched for a lower electronic state, with the net spin free. The atoms were held in that search, so it can miss a state that is lower only once they have moved. For the states that count it found none more than 0.03 eV lower.", "With r²SCAN, VASP also relaxed the states that are stable or nearly so in a larger supercell, of 192 atoms whose images lie 14.4 Å apart, and corrected them likewise. That changed their energies by +0.02 eV at +1, −0.02 eV at 0, +0.02 eV at −1 and +0.02 eV at −2. HSE06 wasn't run in that cell, and its energies at those charges are given the same changes. Any other charge takes the change of the nearest one that was repeated.", "As the Fermi level rises through the gap, the defect's charge seems to go from +2 to +1, then 0, then −2. (+2/+1) isn't settled, and came out 0.16 eV above the valence-band top and 5.37 eV below the conduction-band bottom. (+1/0) isn't settled, and came out 0.45 eV above the valence-band top and 5.08 eV below the conduction-band bottom. (0/−2) lies 1.41 eV above the valence-band top and 4.12 eV below the conduction-band bottom. It takes more than one electron at once (negative U), and there the charge −1 lies 0.36 eV higher.", "Counting from the valence-band top, the study from r²SCAN's energies, in HSE06's gap of 5.50 eV on r²SCAN's structure, has (+1/0) at 0.55 eV; (0/−2) at 1.29 eV. Not all of that study's levels are settled.", "At a charge of −2, it has 6 O at 2.07 to 2.27 Å, where Zr had 7 O at 2.04 to 2.29 Å (of which 1 O is now 2.53 Å away). At a charge of 0, it has 7 O at 1.99 to 2.44 Å, where Zr had 7 O at 2.04 to 2.29 Å, and lies 0.3 Å off the site, and one O atom has moved 1.0 Å off its site, and two O have formed a bond of 1.47 Å. At a charge of +1, with one unpaired electron and 73% of the atoms' spin on one O, it has 6 O at 1.99 to 2.29 Å, where Zr had 7 O at 2.04 to 2.29 Å (of which 1 O is now 2.51 Å away), and lies 0.3 Å off the site, and one O atom has moved 1.4 Å off its site, and two O have formed a bond of 1.43 Å. At a charge of +2, with two unpaired electrons and 71% of the atoms' spin on two O, it has 6 O at 1.96 to 2.31 Å, where Zr had 7 O at 2.04 to 2.29 Å (of which 1 O is now 2.60 Å away), and lies 0.3 Å off the site, and one O atom has moved 1.3 Å off its site, and two O have formed a bond of 1.44 Å.", "The defect's own relaxation in HSE06 gained 0.25 eV at +2, 0.08 eV at +1, 0.05 eV at 0, 0.05 eV at −1 and 0.01 eV at −2.", "The following capture's numbers are only for information, and aren't settled, since one of its two states isn't counted as stable. At a charge of 0 the defect can capture an electron from the conduction-band bottom, which frees 3.76 eV. The atoms then move, by 5.1 amu^½ Å in mass-weighted distance, and give 3.81 eV to phonons, which is more than that, so it gives off no light. Of that relaxation, 0.27 eV is the correction for the cell's size, mostly for the ions' polarisation beyond it. The motion and its forces are only those within the cell. By the forces that set off that motion, the phonons' mean energy is 41 meV, and so the Huang–Rhys factor is 92. The two states' parabolas cross 0.00 eV up, which is the classical barrier to capture without light. Any error in HSE06's gap passes into these energies. This capture is at the level (0/−1), 1.77 eV above the valence-band top and 3.76 eV below the conduction-band bottom. That isn't among the levels above, since the state at a charge of −1 misses being stable by 0.36 eV where it comes nearest. In that state, with one unpaired electron and 80% of the atoms' spin on one O, it has 6 O at 2.10 to 2.21 Å, where Zr had 7 O at 2.04 to 2.29 Å (of which 1 O is now 2.57 Å away).", "That near the valence-band top, and at so high a charge, (+2/+1) may not lie in the gap at all, given the error of the correction for the cell's size.", "HSE06 often makes so wide a gap too narrow, by a few tenths of an eV or, in the widest, by over 2 eV, so levels may lie further from one edge or both than is given, and one just inside the true gap may be missed.", "The search can miss holes that are trapped on separate anions, and the hybrid was given a further start for them only where its notes say so, on one choice of atoms. So a state with several holes may lie lower than any here, by some tenths of an eV or more, which would move or add levels on the valence band's side."], "on DD-RSH-CAM": ["Our DFT code then relaxed the perfect cell and five of the defect's structures in DD-RSH-CAM, on the same lattice. The perfect cell's atoms moved by up to 0.06 Å, which gained 0.20 eV, and the defect's structures were given the same moves beforehand. The valence-band top and the gap of 6.48 eV are DD-RSH-CAM's by our DFT code for the crystal's own cell, whose atoms were relaxed likewise, but on a k-mesh and with its symmetry kept. That widened the gap by 0.08 eV. DD-RSH-CAM's share of exact exchange falls from 100% at short range to 20% at long range, which is the inverse of the crystal's electronic permittivity, and is half way between at 0.3 Å. Where a band edge is made of d levels whose shell isn't full, DD-RSH-CAM's gap can be far too wide: by 1 to 3 eV in the monoxides from MnO to NiO (Liu et al., 2020, J. Phys.: Condens. Matter 32, 015502). In our tests it is 0.7 eV too wide in TiO₂, whose shell is empty, and in LiCoO₂, whose cobalt has no moment, it is 6.5 eV where HSE06 gives 4.2.", "The study in r²SCAN has these doubts. At a charge of +1, but for the move of the valence-band top to HSE06's, holes are bound hardly more deeply than in the perfect crystal, if at all, and may lie on the host. So that charge isn't counted. Whether a charge more positive than 0 is stable isn't known, since that turns on an energy that this method can't give. The hybrid started only from its structures, so a level beside a charge of +1 isn't settled here either.", "At a charge of +2 the last holes include some on the host's atoms, up to 4.5 Å from the guest. Their level of 1.06 eV is hardly deeper, if at all, than that of a hole in the perfect crystal, which we estimate at 1.21 eV. So that charge isn't counted. Whether a charge more positive than +1 is stable isn't known.", "At each structure's end our DFT code searched for a lower electronic state, with the net spin free. The atoms were held in that search, so it can miss a state that is lower only once they have moved. For the states that count it found none more than 0.03 eV lower.", "With r²SCAN, VASP also relaxed the states that are stable or nearly so in a larger supercell, of 192 atoms whose images lie 14.4 Å apart, and corrected them likewise. That changed their energies by +0.02 eV at +1, −0.02 eV at 0, +0.02 eV at −1 and +0.02 eV at −2. DD-RSH-CAM wasn't run in that cell, and its energies at those charges are given the same changes. Any other charge takes the change of the nearest one that was repeated.", "As the Fermi level rises through the gap, the defect's charge seems to go from +2 to +1, then 0, then −2. (+2/+1) isn't settled, and came out 1.06 eV above the valence-band top and 5.42 eV below the conduction-band bottom. (+1/0) isn't settled, and came out 1.21 eV above the valence-band top and 5.27 eV below the conduction-band bottom. (0/−2) lies 2.10 eV above the valence-band top and 4.38 eV below the conduction-band bottom. It takes more than one electron at once (negative U), and there the charge −1 lies 0.20 eV higher.", "Counting from the valence-band top, the study from r²SCAN's energies, in HSE06's gap of 5.5 eV, has (+1/0) at 0.55 eV; (0/−2) at 1.29 eV. That puts (+1/0) 4.95 eV and (0/−2) 4.21 eV below HSE06's conduction-band bottom. Not all of that study's levels are settled.", "At a charge of −2, it has 6 O at 2.07 to 2.28 Å, where Zr had 7 O at 2.03 to 2.33 Å (of which 1 O is now 2.60 Å away). At a charge of 0, it has 7 O at 1.97 to 2.51 Å, where Zr had 7 O at 2.03 to 2.33 Å, and lies 0.3 Å off the site, and one O atom has moved 1.0 Å off its site, and two O have formed a bond of 1.45 Å. At a charge of +1, with one unpaired electron and 83% of the atoms' spin on one O, it has 6 O at 1.99 to 2.28 Å, where Zr had 7 O at 2.03 to 2.33 Å (of which 1 O is now 2.51 Å away), and lies 0.3 Å off the site, and one O atom has moved 1.4 Å off its site, and two O have formed a bond of 1.43 Å. At a charge of +2, with two unpaired electrons and 81% of the atoms' spin on two O, it has 6 O at 1.96 to 2.37 Å, where Zr had 7 O at 2.03 to 2.33 Å (of which 1 O is now 2.59 Å away), and lies 0.3 Å off the site, and one O atom has moved 1.3 Å off its site, and two O have formed a bond of 1.43 Å.", "The defect's own relaxation in DD-RSH-CAM gained 0.53 eV at +2, 0.21 eV at +1, 0.11 eV at 0, 0.10 eV at −1 and 0.03 eV at −2.", "The following capture's numbers are only for information, and aren't settled, since one of its two states isn't counted as stable. At a charge of 0 the defect can capture an electron from the conduction-band bottom, which frees 4.18 eV. The atoms then move, by 5.2 amu^½ Å in mass-weighted distance, and give 4.07 eV to phonons, so the emission peaks at 0.11 eV. Of that relaxation, 0.26 eV is the correction for the cell's size, mostly for the ions' polarisation beyond it. The motion and its forces are only those within the cell. By the forces that set off that motion, the phonons' mean energy is 33 meV, and so the Huang–Rhys factor is 125. That makes the band 0.86 eV wide at half its height in the cold, and 1.15 eV at 300 K. The two states' parabolas cross 0.00 eV up, which is the classical barrier to capture without light. Any error in DD-RSH-CAM's gap passes into these energies. This capture is at the level (0/−1), 2.30 eV above the valence-band top and 4.18 eV below the conduction-band bottom. That isn't among the levels above, since the state at a charge of −1 misses being stable by 0.20 eV where it comes nearest. In that state, with one unpaired electron and 85% of the atoms' spin on one O, it has 6 O at 2.10 to 2.19 Å, where Zr had 7 O at 2.03 to 2.33 Å (of which 1 O is now 2.64 Å away).", "The search can miss holes that are trapped on separate anions, and the hybrid was given a further start for them only where its notes say so, on one choice of atoms. So a state with several holes may lie lower than any here, by some tenths of an eV or more, which would move or add levels on the valence band's side."]}, "run_times": ["HSE06 single point, with a search for lower states, in our DFT code (96 atoms): 15 s on one H200.", "HSE06 relaxation, with a search for lower states, in our DFT code (96 atoms): 14 s on one H200.", "HSE06 band edges of the host in our DFT code (12 atoms): 16 s on 16 vCPUs (AMD EPYC).", "HSE06 relaxation of the host's own cell in our DFT code (12 atoms): 37 s on 8 vCPUs (AMD EPYC).", "HSE06 band edges of the host in our DFT code (12 atoms): 73 s on 8 vCPUs (Intel Xeon).", "HSE06 relaxation, with a search for lower states, in our DFT code, 5 runs (96 atoms): 668 to 4,020 s each on 8 vCPUs (AMD EPYC, Intel Xeon).", "DD-RSH-CAM single point, with a search for lower states, in our DFT code (96 atoms): 26 s on one H200.", "DD-RSH-CAM relaxation, with a search for lower states, in our DFT code (96 atoms): 19 s on one H200.", "DD-RSH-CAM band edges of the host in our DFT code (12 atoms): 26 s on 16 vCPUs (AMD EPYC).", "DD-RSH-CAM relaxation of the host's own cell in our DFT code (12 atoms): 79 s on 8 vCPUs (AMD EPYC).", "DD-RSH-CAM band edges of the host in our DFT code (12 atoms): 36 s on 8 vCPUs (AMD EPYC).", "DD-RSH-CAM relaxation, with a search for lower states, in our DFT code, 5 runs (96 atoms): 2,247 to 6,080 s each on 8 vCPUs (AMD EPYC, Intel Xeon).", "HSE06 single point, with a search for lower states, in our DFT code (96 atoms): 801 s on 8 vCPUs (AMD EPYC).", "DD-RSH-CAM single point, with a search for lower states, in our DFT code (96 atoms): 1,513 s on 8 vCPUs (AMD EPYC).", "HSE06 single point of a reference in our DFT code, 2 runs (2 atoms): 24 to 41 s each on 8 vCPUs (AMD EPYC).", "r²SCAN single point, with a search for lower states, in our DFT code, 4 runs (96 atoms): 64 to 142 s each on 8 vCPUs (AMD EPYC, Intel Xeon).", "r²SCAN single point of a reference in our DFT code, 2 runs (2 atoms): 4 to 8 s each on 8 vCPUs (AMD EPYC).", "G₀W₀ of the host in our DFT code (12 atoms): 18 s on 16 vCPUs (AMD EPYC).", "G₀W₀ of a doped supercell in our DFT code, 2 runs (96 atoms): 224 to 265 s each on 16 vCPUs (Intel Xeon)."]}